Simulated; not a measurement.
{"formula": "AgHg2AlSe4", "space_group": "I-42m", "property": "point defect", "of": {"defect": "Se vacancy"}, "method": {"name": "DD-RSH-CAM supercell at one k-point, with the atoms held where r²SCAN+rVV10 left them after a search in PBEsol, and corrected for its size", "program": "VASP 6.6.1, with our DFT code for the band gap and the permittivities, our DFT code for the step to the valence-band top, and pydefect 0.10.1 for the correction", "known_error": "Seven anion vacancies' levels were 0.2 eV from measured ones on average. Any check of this hybrid's levels against measurement, here or in the notes, used r²SCAN's step from the supercell's highest filled level to the valence-band top. None was repeated with the hybrid's own step, which is used here. That step is calculated in our DFT code, and is taken to be the same in VASP."}, "notes": ["Those differ slightly, which adds to the error of any difference between the runs, and can by itself fail a check.", "Only the nearest neighbours are listed, so longer bonds may be left out.", "The remaining notes are on the crystal's structure and ground state.", "r²SCAN+rVV10 puts Cu's and Ag's filled d levels too high, so such a compound's gap is typically 0.6 to 1.1 eV too narrow, and can close."], "caution": "Some of these results are doubtful; see the notes after them.", "structure": {"cell": {"a": 6.065, "c": 11.549}, "sites": [["Ag", "2a", 0, 0, 0], ["Hg", "4d", 0, 0.5, 0.25], ["Al", "2b", 0, 0, 0.5], ["Se", "8i", 0.233, 0.233, 0.3857]], "relaxed_in": "r²SCAN+rVV10", "starting_structure": "a calculated one from the Alexandria database"}, "values": {"host_band_gap_eV": 1.32, "stable_charges": [2, 0], "further_charges_may_be_stable": true, "transition_levels": [{"charges": "+2/0", "above_valence_band_eV": 0.91, "below_conduction_band_eV": 0.41}]}, "ground_state": {"method": "r²SCAN+rVV10", "program": "our DFT code", "energy_above_hull_meV_per_atom": 17, "magnetic_order": "none"}, "notes_on_the_results": {"notes": ["Charges from +2 to 0 were calculated, in a supercell of 48 atoms whose images lie 11.2 Å apart. There, at one mean-value k-point, away from Γ, VASP relaxed eight defect structures with PBEsol, and then, with r²SCAN+rVV10, the best at each charge that the defect held. A relaxation stops, often at its first step in the second functional, once it is predicted to gain under 4 meV more in the first or 8 meV in the second, and that gain is counted. One that runs out of steps may have up to 50 meV left. The size correction (after Kumagai and Oba) uses a static permittivity taken as 13.2 to 18.9 by axis. In our DFT code's perturbation theory with r²SCAN a polar vibration is too near zero in frequency to fix the permittivity, and that vibration is taken as real and very soft. That functional gives this crystal a direct gap of only 0.46 eV, so the permittivity is a rough one, from a coarse k-mesh that avoids the points of high symmetry.", "VASP then ran DD-RSH-CAM on two of the defect's structures and on the perfect cell, with the atoms held. Those are the states that were stable in r²SCAN or might become so, and the hybrid hasn't tested any other charge. The valence-band top is the perfect cell's highest level, moved by DD-RSH-CAM's own step from its k-point to the true top, and the gap of 1.3 eV is DD-RSH-CAM's by our DFT code. These values leave out spin–orbit coupling, which narrows the ground state's gap by 0.06 eV. The step from the perfect cell's highest filled level to the valence-band top is 0.11 eV, by two DD-RSH-CAM runs in our DFT code on r²SCAN+rVV10's structures: the perfect supercell at its one k-point, and the crystal's own cell on a k-mesh. Having only one k-point shifts that level, usually downwards through the exact exchange, and counting the step from it cancels that error. DD-RSH-CAM's share of exact exchange falls from 100% at short range to 11% at long range, which is the inverse of the crystal's electronic permittivity, and is half way between at 0.4 Å.", "As the Fermi level rises through the gap, the defect's charge goes from +2 to 0. (+2/0) lies 0.91 eV above the valence-band top and 0.41 eV below the conduction-band bottom. It takes more than one electron at once (negative U), and there the charge +1 lies 0.40 eV higher by a hydrogen-like estimate. No negative state was found to be stable in the gap.", "Counting from the valence-band top, the study from r²SCAN+rVV10's energies, in HSE06's gap of 1.0 eV, has (+2/0) at 0.42 eV. That puts (+2/0) 0.57 eV below HSE06's conduction-band bottom.", "At a charge of +2, its nearest Al (at first 2.40 Å away) moves about 0.65 Å outwards, its nearest Ag (at first 2.64 Å away) moves about 0.6 Å outwards, and its 2 nearest Hg (at first 2.66 Å away) move about 0.7 Å outwards. At a charge of 0, one Hg atom nearby moves 1.9 Å towards the site, and then has 1 Al at 2.77 Å, 1 Ag at 3.11 Å and 1 Se at 3.28 Å.", "No run was made at a negative charge, since the search stops where PBEsol shows no level of the defect's own for more electrons, so such a state isn't ruled out."]}, "run_times": {"this_property": ["Our DFT code, r²SCAN DFPT permittivity and Born charges with their ground state (8 atoms, 200 k-points, further k-points of its own for the field's response): 31 s on 16 vCPUs (AMD EPYC).", "Our DFT code, RPA@r²SCAN dielectric matrix at one q-point with its ground state (8 atoms, 4 k-points, 886 empty bands, 150 eV screening cutoff): 23 s on 16 vCPUs (AMD EPYC).", "Our DFT code, DD-RSH-CAM single point (8 atoms, 75 k-points): 43 s on 16 vCPUs (AMD EPYC).", "Our DFT code, DD-RSH-CAM's screened stand-in single point with band energies (8 atoms, 75 k-points, bands at 2 k-points): 64 s on 16 vCPUs (AMD EPYC).", "Our DFT code, r²SCAN single point, 2 runs (8 atoms): 12 s (75 k-points) and 18 s (200 k-points) on 4 vCPUs (AMD EPYC).", "Our DFT code, r²SCAN single point with band energies, 5 runs (8 atoms, 5×5×5 k-mesh): from 13 s (bands at 3 k-points) to 31 s (bands at 70 k-points) on 4 vCPUs (AMD EPYC), summing to 85 s.", "Our DFT code, HSE06 single point with band energies (8 atoms, 75 k-points, bands at 2 k-points): 63 s on 16 vCPUs (AMD EPYC).", "Our DFT code, HSE06 single point (8 atoms, 75 k-points): 42 s on 16 vCPUs (AMD EPYC).", "Our DFT code, r²SCAN DFPT permittivity and Born charges with their ground state (8 atoms, 75 k-points): 15 min on 4 vCPUs (AMD EPYC).", "Our DFT code, r²SCAN DFPT Γ-point phonons with their ground state (8 atoms, 75 k-points): 12 min on 16 vCPUs (AMD EPYC).", "pydefect, finite-size charge corrections, 7 runs: 2 to 3 s each on 4 vCPUs, summing to 16 s.", "Our DFT code, DD-RSH-CAM single point of the perfect supercell for the step to the valence-band top (48 atoms, 1 k-point): 61 s on 16 vCPUs (Intel Xeon).", "Our DFT code, DD-RSH-CAM single point with band edges for the step to the valence-band top (8 atoms, 125 k-points): 83 s on 16 vCPUs (Intel Xeon).", "Its runs, timed or not, include those on the perfect crystal, and the semilocal search for the defect's structures."]}}